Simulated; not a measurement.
{"formula": "CuAuF4", "space_group": "P-1", "property": "surface energy and band edges", "of": {"face": "(1 0 0)", "termination": "half a plane of Cu, with F at 0.94 Å beneath it as cut"}, "method": {"name": "r²SCAN on a slab, with HSE06 for the band edges that are marked so", "program": "dft", "known_error": "Magnets with a gap are untested, and on ten faces of other crystals ionisation energies were on average 0.8 eV too low in r²SCAN and 0.4 eV off in HSE06, and up to 1.7 and 1.1 too low."}, "notes": ["The band edges are the crystal's own, and leave out the face's states in the gap.", "The moments are sizes, for each element's outermost atoms, however deep those lie. Each is within a sphere whose radius is about 0.4 of its atom's shortest bond, so a change in that bond at the face changes the value by that alone.", "The cut leaves half of one plane on each side, and a face that ends in a whole plane can have very different values.", "The slab's atoms weren't shaken in DFT, so any distortion that orders the orbitals at the face may have been missed. In our tests with a U on six faces whose ions have a choice of orbitals, shaking lowered two surface energies, by 12 and 23%.", "The slab is bare and stoichiometric. A learned potential (PET-OMat) chose its cut and starting positions, from which r²SCAN relaxed it, with its middle held. A reconstruction may have been missed.", "The values leave out spin–orbit coupling.", "The remaining notes are on the crystal's structure and ground state.", "r²SCAN can choose the wrong magnetic order, or give one to a crystal that really has none."], "caution": "Some of these results are doubtful; see the notes after them.", "structure": {"cell": {"a": 5.341, "b": 5.579, "c": 6.083, "alpha": 69.4, "beta": 81.3, "gamma": 87.87}, "sites": [["Cu", "1a", 0, 0, 0], ["Cu", "1e", 0.5, 0.5, 0], ["Au", "2i", 0.2351, 0.6216, 0.5415], ["F", "2i", 0.1774, 0.9488, 0.2601], ["F", "2i", 0.2434, 0.2724, 0.825], ["F", "2i", 0.2687, 0.4474, 0.2771], ["F", "2i", 0.2753, 0.7527, 0.8265]], "relaxed_in": "r²SCAN", "starting_structure": "a calculated one from the Alexandria database", "slab": {"atoms": 144, "thickness_A": 15.8, "surface_cell": {"a": 9.59, "b": 13.3, "gamma": 95.3}}}, "values": {"surface_energy_J_per_m2": 0.2, "ionisation_energy_eV": 6.94, "electron_affinity_eV": 5.88, "ionisation_energy_hse06_eV": 7.94, "electron_affinity_hse06_eV": 5.27, "gap_at_face_eV": 0.67, "filled_surface_states_above_valence_top_eV": 0.38, "tensile_surface_stress_averaged_over_directions_N_per_m": -0.3, "outer_atoms_move_out_from_slab_middle_A": {"Cu": -1.32}, "moment_within_spheres_of_topmost_atoms_μB": {"Cu": 0.65, "Au": 0.51}, "their_moment_within_spheres_in_the_crystal_μB": {"Cu": 0.7, "Au": 0.51}}, "ground_state": {"method": "r²SCAN", "program": "dft", "energy_above_hull_meV_per_atom": 101, "magnetic_order": "antiferromagnetic"}, "notes_on_the_results": {"notes": ["Those differ slightly, which adds to the error of any difference between the runs, and can by itself fail a check.", "Relaxing forms new Cu–F bonds of 1.87 Å in place of severed ones.", "It moves Cu atoms by up to 1.4 Å, so the values are of a face that has rearranged, and may no longer end as it was cut.", "The slab was started in the crystal's magnetic order, and no other was tried, but the spins of some Au atoms near a face turned over.", "The cut breaks 9.4 Cu–F (1.90 to 2.36 Å) bonds per nm², besides 6.3 Au–F (2.74 Å) contacts, for the two new faces together.", "The remaining notes are on the crystal's structure and ground state.", "The crystal's relaxation began in space group C2/c with 12 atoms in the primitive cell, and didn't keep that symmetry.", "Without a U, the gap in r²SCAN of a compound with moments on an open d shell can be several times too narrow."]}, "run_times": {"this_property": ["The learned potential PET-OMat, first guess at the structure, which DFT may not use (24 atoms): 7 s on 4 vCPUs (Intel Xeon).", "The learned potential PET-OMat, screening and relaxations of candidate slabs, 4 runs: from 2.1 min (at most 96 atoms, 1 face) to 15 min (at most 96 atoms, 12 faces) on 16 vCPUs, summing to 28 min.", "r²SCAN relaxation in a fixed cell (96 atoms, 4 k-points, spin-polarised, cell with vacuum, 7 steps): 60 min on 16 vCPUs (Intel Xeon).", "r²SCAN single point, 12 runs (spin-polarised): from 16 s (24 atoms, 120 k-points) to 6.1 min (120 atoms, 15 k-points, cell with vacuum) on 16 vCPUs, summing to 19 min.", "r²SCAN relaxation in a fixed cell, 5 runs (spin-polarised, cell with vacuum): from 3.7 min (48 atoms, 9 k-points, 10 steps) to 15 min (144 atoms, 6 k-points, 8 steps) on 16 vCPUs, summing to 39 min.", "r²SCAN single point with band energies, 4 runs (spin-polarised): from 7 s (24 atoms, 24 k-points, bands at 1 k-point) to 9.9 min (120 atoms, 15 k-points, bands at 17 k-points, cell with vacuum) on 16 vCPUs (AMD EPYC), summing to 21 min.", "HSE06 single point with band energies (24 atoms, 24 k-points, bands at 2 k-points, spin-polarised): 61 s on 16 vCPUs (AMD EPYC).", "HSE06 single point, 3 runs (spin-polarised, cell with vacuum): from 4.8 min (48 atoms, 9 k-points) to 16 min (96 atoms, 4 k-points) on 16 vCPUs, summing to 31 min.", "Together these used 53 vCPU-hours.", "These runs were for 3 cuts of its faces together."]}}